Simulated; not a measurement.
{"formula": "SrAg2Ta2O7", "space_group": "Immm", "property": "elastic stiffness", "method": {"name": "r²SCAN, from the stresses under small strains with the atoms relaxed, at 0 K", "program": "dft", "known_error": "In our tests of r²SCAN on semiconductors and insulators without moments, the bulk modulus was typically 6% from the measured one (167 crystals), and the shear modulus 4%, mostly too high (57)."}, "notes": ["The values leave out spin–orbit coupling.", "The remaining notes are on the crystal's structure and ground state.", "r²SCAN puts Cu's and Ag's filled d levels too high, so such a compound's gap is typically 0.8 to 1.5 eV too narrow, and can close."], "caution": "Some of these results are doubtful; see the notes after them.", "structure": {"cell": {"a": 3.959, "b": 3.968, "c": 21.188}, "sites": [["Ag", "4i", 0, 0, 0.2464], ["Sr", "2b", 0, 0.5, 0.5], ["Ta", "4j", 0.5, 0, 0.4023], ["O", "2d", 0.5, 0, 0.5], ["O", "4i", 0, 0, 0.0884], ["O", "4i", 0, 0, 0.4119], ["O", "4j", 0.5, 0, 0.3127]], "relaxed_in": "r²SCAN", "starting_structure": "a calculated one from the Alexandria database"}, "values": {"bulk_modulus_GPa": null, "shear_modulus_GPa": null, "young_modulus_GPa": null, "poisson_ratio": null, "elastically_stable": null, "elastic_constants_GPa": null, "density_g_per_cm3": 7.75}, "ground_state": {"method": "r²SCAN", "program": "dft", "energy_above_hull_meV_per_atom": 56, "magnetic_order": "none"}, "notes_on_the_results": {"notes": ["A strain of about 1% moves atoms by up to 0.23 Å, too far for the stresses to be taken as linear in it, so there are no reliable elastic constants. The crystal is very soft along that motion, or unstable. Atoms of the site Ag move furthest, one of them roughly along c, under the strain ε₁ = +1%, ε₄ = +1.5% (x along a and y in the plane of a and b).", "A linear fit to the stresses all the same gives, in GPa, C₁₁ = 307, C₁₂ = 138, C₁₃ = 111, C₂₂ = 308, C₂₃ = 84.6, C₃₃ = 177, C₄₄ = 39.7, C₅₅ = 38.5, C₆₆ = 76.5 (atoms relaxed under strains of about 1%, x along a and y in the plane of a and b). Hill's mean of those gives a bulk modulus of 154 GPa and a shear modulus of 57.7 GPa. These numbers may be far off, and don't count as results."]}, "run_times": {"this_property": ["r²SCAN relaxation in a fixed cell for the elastic constants, 6 runs (12 atoms, 100 k-points): from 12 s (8 steps) to 15 s (6 steps) on 16 vCPUs, summing to 79 s."]}}